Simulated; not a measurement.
{"formula": "Ba2Mn2Sb2O", "space_group": "P6_3/mmc", "property": "refractive index and optical absorption", "method": {"name": "r²SCAN+rVV10 by independent particles, moved to HSE06's gap, without excitons, local fields, phonons or spin–orbit coupling", "program": "dft", "known_error": "We have no test on magnets, and in our tests on 54 other crystals with direct gaps over 1.2 eV, it missed the refractive index measured below the gap by 3% on average."}, "notes": ["In a magnet one shift for all transitions is crude, and those within an ion's own shell, which colour many such crystals, are missing. Its magnetic order, with its orbitals, has less symmetry than the given structure, and so adds to any difference between polarisations. Domains, or warmth, would average that part out. If p, d or f levels of Sb form a band edge, spin–orbit coupling mixes them, which can brighten a weak or forbidden transition, though not one that parity forbids, and can shrink the spread between polarisations.", "The onsets share the error of HSE06's gap. In our tests on 44 magnetic insulators of 3d metals, HSE06 missed the measured gap, mostly an edge of absorption, by 0.7 eV on average, and was usually too wide.", "The remaining notes are on the crystal's structure and ground state.", "A non-collinear magnetic order, of which none was calculated, may be lower.", "Without a U, the gap in r²SCAN+rVV10 of a compound with moments on an open d shell can be several times too narrow.", "r²SCAN+rVV10 can choose the wrong magnetic order, or give one to a crystal that really has none."], "caution": "Some of these results are doubtful; see the notes after them.", "values": {"refractive_index_at_long_wavelengths": 3.04, "electronic_permittivity": 9.25, "refractive_index_at_589_nm": 3.87, "refractive_index_at_589_nm_by_polarisation": {"across c": 4.16, "along c": 3.2}, "birefringence_at_long_wavelengths": 0.374, "birefringence_at_589_nm": 1.334, "abbe_number": null, "onset_of_direct_absorption_at_1_per_μm_eV": 1.64, "onset_above_band_gap_eV": 0.31, "onset_of_direct_absorption_at_10_per_μm_eV": 1.88, "direct_absorption_at_589_nm_per_μm": 18, "efficiency_of_an_ideal_solar_cell_0.5_μm_thick_by_direct_absorption_percent": 22.8}, "structure": {"cell": {"a": 4.703, "c": 19.81}, "sites": [["Ba", "2a", 0, 0, 0], ["Ba", "2b", 0, 0, 0.25], ["Mn", "4f", "1/3", "2/3", 0.1506], ["Sb", "4f", "1/3", "2/3", 0.6147], ["O", "2c", "1/3", "2/3", 0.25]], "relaxed_in": "r²SCAN+rVV10", "starting_structure": "a measured one from the Crystallography Open Database"}, "ground_state": {"method": "r²SCAN+rVV10", "program": "dft", "energy_above_hull_meV_per_atom": 0, "magnetic_order": "antiferromagnetic"}, "notes_on_the_results": {"notes": ["Every transition is moved up by 0.27 eV, which makes the least direct gap 1.62 eV, as in HSE06. The band gap in HSE06 is 1.33 eV, and without phonons nothing is absorbed between the two.", "The transition across r²SCAN+rVV10's least direct gap is forbidden or nearly so: its Kane energy 2|p|²/m is under 0.01 eV. The first transition at that point whose mean Kane energy is 1 eV or more lies 0.09 eV higher.", "Some polarisation reaches 1 per μm at 1.62 eV, and at 1.72 eV all of them do, a spread of 0.10 eV. By axis, it is first reached at 1.64 eV across c and 1.68 eV along c.", "Up to 9 eV, the mean ε₂, smoothed, has peaks of 12 at 2.9 eV and 8.4 at 5.3 eV.", "Light of 589 nm lies above the direct gap, so the index there is the real part of a complex one, which we haven't tested and which can change fast with the wavelength. The mean index doesn't rise from 656 nm to 486, where it is 3.89 and 3.84, so it has no Abbe number.", "Sunlight (AM1.5G) offers 35.2 mA/cm² above the band gap of 1.33 eV, of which a film 500 nm thick on a mirror, with no reflection at its front, absorbs 24.2 by direct transitions. With only the radiative loss of a perfect absorber with that gap, a film's efficiency would be 22.8%.", "The order of its spins splits polarisations that the given structure makes alike, so the spread of the onsets is unsure, and the birefringence may owe something to that order.", "The remaining notes are on the crystal's structure and ground state.", "In its magnetic order, a distortion strains the crystal by up to 0.4% and shifts atoms by up to 0.02 Å, which is averaged out in the structure that is given."]}, "run_times": {"this_property": ["HSE06 single point with band energies (28 atoms, 18 k-points, bands at 2 k-points, spin-polarised): 62 s on 32 vCPUs (AMD EPYC).", "PBEsol+U single point (28 atoms, 6 k-points, spin-polarised): 15 s on 4 vCPUs (AMD EPYC).", "HSE06 single point (28 atoms, 18 k-points, spin-polarised): 9.2 min on 32 vCPUs (AMD EPYC).", "r²SCAN+rVV10 single point with independent-particle optics, 2 runs (28 atoms, 48 k-points, spin-polarised): 1.7 min (1 k-point for the optics, 123 empty bands) and 63 min (215 empty bands) on 16 vCPUs.", "Together these used 23 vCPU-hours."]}}